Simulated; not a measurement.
{"material": "amorphous B₁O₀.₉₁N₀.₃₉ on InAs", "family": "amorphous insulators on silicon, germanium and other cubic channels", "design": {"channel": "InAs", "host": "B", "guest": null, "share": 0.3, "nitrogen": 0.3}, "what": "one periodic stack of amorphous B₁O₀.₉₁N₀.₃₉ and InAs(001), with two interfaces", "formula": "In48As40B91N39O90", "method": "A stack is periodic, with two abrupt interfaces on InAs(001), and has no native oxide, interlayer, hydrogen or fixed charge. Both of the channel's faces end in In. The insulator has just enough extra anions to take the electrons of the faces' cut bonds. The insulator was melted and quenched between the faces by the learned potential PET-MAD, with every mass set to 25 u, under restraints that keep the channel whole, its back bonds free of anions, the anions apart and the film unpolarised. Then r²SCAN relaxed it for up to about eight steps at one k-point, with the channel's inner planes held, and lined up the two sides by the potentials at their atoms. The insulator's edges are medians over 6 cells of the glass alone, which PET-MAD quenched and r²SCAN relaxed. They are from PBE0 with 1/ε∞ of exact exchange, in one snapshot of PET-MAD's zero-point and 300 K vibrations. The channel's edges are HSE06's at r²SCAN's lattice, with the valence edge raised as spin–orbit coupling raises r²SCAN's. The code is our DFT code, but for the channel's lattice and spin–orbit shift and the glass's ε∞, which are VASP's.", "check_against_measurements": {"summary": "This method failed its check, against internal photoemission from one group on 12 channels and photoemission from seven groups on silicon. Between channels, a change in the insulator's conduction edge over the channel's valence edge was 0.68 eV off (root mean square), where 0.5 was allowed and predicting no change gives 0.70. A change of insulator was 0.69 eV off for electrons, against 0.64, and 0.87 for holes, against 0.92. Without silica, both were about twice as far off as predicting no change. Against internal photoemission, the conduction edges of insulators other than silica lay 0.5 eV too low on silicon, on average, and 0.5 eV too high on germanium. Barriers for holes were 0.7 eV too high on average, and Al₂O₃'s and HfO₂'s on silicon 0.9 to 2.3 eV too high. Nine of the alloy channels weren't compared, SiGe among them. The channel's gap, which the barrier for electrons subtracts, is unchecked, as are the density, the permittivity and the bonds.", "properties": {}}, "caveats": ["The potential feels no long-range field, and it sets where the ions near the interface end up, and so the interface's dipole. Melting eight pairs again in r²SCAN moved their mean barriers by up to 0.7 eV, and the standard errors leave that out.", "A stack has a gap if r²SCAN gives it over 0.3 eV at its one k-point. The others are averaged in, and the mean is unsound if they are the majority.", "By our own rule, a cell is partly crystallised if its cations' strongest Bragg peak is over half a perfect crystal's. Glassy ones have 0.15 to 0.4 of it, and some lie between.", "The hybrid's gaps of these glasses can miss those of real films by about 2 eV either way. Silica's is 9.9 eV against a measured 8.9 (Afanas'ev and Stesmans, 2000)."], "this_stack": {"electron_barrier_ev": null, "hole_barrier_ev": null, "r2scan_gap_at_one_k_point_ev": 0.025}, "mean_of_all_stacks": {"electron_barrier_ev": null, "hole_barrier_ev": null, "percent_with_a_gap": 10.0}, "partly_crystallised": false, "strongest_bragg_peak_of_the_cations": 0.094, "mean_atom_of_the_channel_faces": {"bonds_to_insulator_anions": 1.875, "bonds_to_insulator_cations": 0.0, "bonds_along_the_face": 0.25, "share_with_under_four_bonds": 0.062}, "largest_force_left_ev_angstrom": 0.125, "quench_ps": 14.1, "structure_from_learned_potential": {"lattice_angstrom": [[12.219, 0.0, 0.0], [0.0, 12.219, 0.0], [0.0, 0.0, 36.501]], "sites_fractional": [["In", 0.0353, 0.0374, 0.4172], ["In", 0.2437, 0.2618, 0.415], ["In", 0.0229, 0.5565, 0.4153], ["In", 0.1963, 0.699, 0.4073], ["In", 0.4815, 0.0492, 0.4126], ["In", 0.7517, 0.2367, 0.418], ["In", 0.4619, 0.4599, 0.4117], ["In", 0.7455, 0.7652, 0.4086], ["As", 0.1109, 0.3859, 0.3771], ["As", 0.3608, 0.1446, 0.3669], ["As", 0.1225, 0.8784, 0.3765], ["As", 0.3749, 0.6242, 0.3761], ["As", 0.628, 0.3692, 0.378], ["As", 0.8795, 0.1218, 0.3751], ["As", 0.6025, 0.891, 0.3783], ["As", 0.8643, 0.6278, 0.3728], ["In", 0.0004, 0.2529, 0.3343], ["In", 0.246, 0.9949, 0.333], ["In", 0.9988, 0.7535, 0.3337], ["In", 0.2461, 0.4946, 0.3343], ["In", 0.5074, 0.2554, 0.3318], ["In", 0.7492, 0.999, 0.3345], ["In", 0.498, 0.7503, 0.3339], ["In", 0.7458, 0.4947, 0.3336], ["As", 0.125, 0.125, 0.2929], ["As", 0.375, 0.375, 0.2929], ["As", 0.125, 0.625, 0.2929], ["As", 0.375, 0.875, 0.2929], ["As", 0.625, 0.125, 0.2929], ["As", 0.875, 0.375, 0.2929], ["As", 0.625, 0.625, 0.2929], ["As", 0.875, 0.875, 0.2929], ["In", 0.0, 0.0, 0.2511], ["In", 0.25, 0.25, 0.2511], ["In", 0.0, 0.5, 0.2511], ["In", 0.25, 0.75, 0.2511], ["In", 0.5, 0.0, 0.2511], ["In", 0.75, 0.25, 0.2511], ["In", 0.5, 0.5, 0.2511], ["In", 0.75, 0.75, 0.2511], ["As", 0.125, 0.375, 0.2092], ["As", 0.375, 0.125, 0.2092], ["As", 0.125, 0.875, 0.2092], ["As", 0.375, 0.625, 0.2092], ["As", 0.625, 0.375, 0.2092], ["As", 0.875, 0.125, 0.2092], ["As", 0.625, 0.875, 0.2092], ["As", 0.875, 0.625, 0.2092], ["In", 0.0, 0.25, 0.1674], ["In", 0.25, 0.0, 0.1674], ["In", 0.0, 0.75, 0.1674], ["In", 0.25, 0.5, 0.1674], ["In", 0.5, 0.25, 0.1674], ["In", 0.75, 0.0, 0.1674], ["In", 0.5, 0.75, 0.1674], ["In", 0.75, 0.5, 0.1674], ["As", 0.125, 0.125, 0.1255], ["As", 0.375, 0.375, 0.1255], ["As", 0.125, 0.625, 0.1255], ["As", 0.375, 0.875, 0.1255], ["As", 0.625, 0.125, 0.1255], ["As", 0.875, 0.375, 0.1255], ["As", 0.625, 0.625, 0.1255], ["As", 0.875, 0.875, 0.1255], ["In", 0.9946, 0.0101, 0.0848], ["In", 0.2548, 0.2443, 0.0818], ["In", 0.0039, 0.4975, 0.0855], ["In", 0.2457, 0.7557, 0.0853], ["In", 0.5052, 0.9967, 0.0843], ["In", 0.7479, 0.2514, 0.0837], ["In", 0.5031, 0.4962, 0.0845], ["In", 0.7492, 0.7507, 0.0844], ["As", 0.1248, 0.3783, 0.0398], ["As", 0.3846, 0.1131, 0.0397], ["As", 0.1249, 0.8872, 0.0463], ["As", 0.386, 0.636, 0.0458], ["As", 0.6275, 0.3755, 0.0401], ["As", 0.8639, 0.1241, 0.039], ["As", 0.6383, 0.8859, 0.0414], ["As", 0.8901, 0.6337, 0.0451], ["In", 0.9661, 0.2745, 0.003], ["In", 0.2706, 0.9704, 0.9996], ["In", 0.9522, 0.8147, 0.0093], ["In", 0.2345, 0.5395, 0.009], ["In", 0.5132, 0.233, 0.9988], ["In", 0.786, 0.9675, 0.9922], ["In", 0.5209, 0.7512, 0.0036], ["In", 0.7562, 0.52, 0.0067], ["O", 0.2995, 0.3869, 0.7466], ["O", 0.1737, 0.9432, 0.468], ["N", 0.9844, 0.995, 0.8527], ["O", 0.3173, 0.9856, 0.6223], ["B", 0.3056, 0.051, 0.7035], ["N", 0.674, 0.9748, 0.6482], ["O", 0.1466, 0.6592, 0.9817], ["O", 0.0613, 0.2125, 0.9548], ["B", 0.3507, 0.2083, 0.5455], ["N", 0.7882, 0.0246, 0.8703], ["O", 0.5859, 0.1443, 0.4434], ["O", 0.1277, 0.8928, 0.5859], ["O", 0.699, 0.4505, 0.948], ["B", 0.1235, 0.8938, 0.6231], ["O", 0.054, 0.0168, 0.9627], ["N", 0.8407, 0.4612, 0.5738], ["B", 0.9667, 0.4542, 0.9502], ["B", 0.8621, 0.0905, 0.4713], ["O", 0.3696, 0.9573, 0.6959], ["O", 0.3299, 0.6232, 0.5463], ["O", 0.3346, 0.4939, 0.501], ["N", 0.0982, 0.5434, 0.8004], ["N", 0.5095, 0.809, 0.8851], ["B", 0.07, 0.342, 0.5363], ["B", 0.7047, 0.6977, 0.9528], ["B", 0.9854, 0.0274, 0.6565], ["O", 0.5047, 0.0491, 0.6209], ["O", 0.9467, 0.0825, 0.5758], ["B", 0.1146, 0.6463, 0.8201], ["N", 0.5324, 0.2407, 0.714], ["O", 0.2191, 0.8355, 0.6429], ["N", 0.3399, 0.2852, 0.8588], ["B", 0.5952, 0.2896, 0.6883], ["O", 0.4713, 0.7233, 0.4715], ["B", 0.5858, 0.9731, 0.6216], ["B", 0.3605, 0.7162, 0.5639], ["O", 0.2853, 0.7968, 0.57], ["B", 0.8687, 0.9907, 0.8414], ["B", 0.77, 0.0453, 0.6424], ["B", 0.389, 0.5398, 0.5301], ["O", 0.9966, 0.5613, 0.5985], ["O", 0.097, 0.9297, 0.9059], ["O", 0.3567, 0.1712, 0.628], ["B", 0.1005, 0.2931, 0.9295], ["B", 0.6665, 0.0998, 0.9357], ["N", 0.196, 0.6535, 0.6781], ["B", 0.9515, 0.4776, 0.5767], ["B", 0.2794, 0.5785, 0.9277], ["B", 0.027, 0.8554, 0.5155], ["O", 0.9582, 0.0544, 0.4696], ["O", 0.8641, 0.843, 0.4369], ["B", 0.1705, 0.6567, 0.7173], ["N", 0.0442, 0.3352, 0.8036], ["N", 0.3605, 0.9133, 0.8481], ["O", 0.4518, 0.9826, 0.5149], ["O", 0.0282, 0.5236, 0.8798], ["N", 0.3471, 0.2839, 0.5733], ["O", 0.0374, 0.1391, 0.811], ["B", 0.3625, 0.7385, 0.4784], ["B", 0.269, 0.9636, 0.8399], ["O", 0.82, 0.4921, 0.7018], ["O", 0.9102, 0.9323, 0.9116], ["B", 0.0896, 0.5807, 0.616], ["B", 0.2064, 0.5384, 0.6655], ["B", 0.0727, 0.9236, 0.9423], ["B", 0.0045, 0.0202, 0.5526], ["B", 0.7114, 0.462, 0.6933], ["O", 0.4531, 0.1768, 0.5297], ["B", 0.1795, 0.7236, 0.6483], ["B", 0.8396, 0.8956, 0.5358], ["B", 0.8192, 0.2399, 0.6122], ["B", 0.4914, 0.777, 0.6672], ["B", 0.0363, 0.8195, 0.7331], ["B", 0.4161, 0.4413, 0.9561], ["O", 0.4917, 0.5152, 0.5394], ["O", 0.58, 0.5634, 0.4614], ["O", 0.0073, 0.8491, 0.7722], ["O", 0.044, 0.9257, 0.6433], ["B", 0.6698, 0.241, 0.6302], ["O", 0.9296, 0.6842, 0.896], ["N", 0.0603, 0.4051, 0.9328], ["B", 0.6966, 0.7989, 0.5021], ["O", 0.1983, 0.0548, 0.6973], ["O", 0.5377, 0.1329, 0.7863], ["O", 0.6583, 0.6525, 0.9837], ["B", 0.491, 0.8137, 0.5995], ["O", 0.5085, 0.4888, 0.9402], ["O", 0.5907, 0.3422, 0.9083], ["O", 0.116, 0.8982, 0.7213], ["B", 0.3559, 0.275, 0.6111], ["B", 0.3938, 0.0705, 0.6234], ["O", 0.6175, 0.146, 0.9656], ["O", 0.7635, 0.914, 0.5631], ["O", 0.4766, 0.4658, 0.6713], ["B", 0.5978, 0.429, 0.9315], ["B", 0.7519, 0.9335, 0.7799], ["B", 0.2697, 0.4771, 0.7246], ["O", 0.2022, 0.5342, 0.9049], ["B", 0.5677, 0.6723, 0.4691], ["O", 0.2839, 0.66, 0.4698], ["B", 0.9992, 0.9521, 0.8879], ["O", 0.356, 0.1466, 0.7133], ["B", 0.7046, 0.1042, 0.8665], ["O", 0.7756, 0.2917, 0.9216], ["N", 0.9672, 0.49, 0.4647], ["N", 0.8034, 0.8433, 0.502], ["N", 0.8433, 0.9451, 0.8071], ["N", 0.1835, 0.1119, 0.434], ["O", 0.9399, 0.8076, 0.7088], ["O", 0.8173, 0.6835, 0.9502], ["B", 0.5926, 0.468, 0.5404], ["B", 0.1545, 0.1538, 0.5395], ["N", 0.7453, 0.014, 0.9386], ["B", 0.0631, 0.437, 0.8031], ["N", 0.3277, 0.8429, 0.4905], ["B", 0.1047, 0.9957, 0.7051], ["N", 0.1798, 0.0149, 0.8327], ["B", 0.8633, 0.4368, 0.4584], ["N", 0.1868, 0.2285, 0.7746], ["B", 0.6709, 0.2627, 0.9078], ["B", 0.8851, 0.8314, 0.4725], ["O", 0.7527, 0.843, 0.6911], ["N", 0.4664, 0.7835, 0.9509], ["O", 0.7388, 0.3246, 0.6095], ["B", 0.0658, 0.4527, 0.4806], ["N", 0.2695, 0.8197, 0.9688], ["O", 0.9907, 0.8106, 0.4834], ["O", 0.0247, 0.4807, 0.6985], ["O", 0.1568, 0.5073, 0.6335], ["B", 0.901, 0.6454, 0.9298], ["N", 0.5474, 0.8681, 0.688], ["O", 0.653, 0.7537, 0.9267], ["O", 0.0324, 0.4254, 0.5564], ["B", 0.3736, 0.4267, 0.6638], ["O", 0.098, 0.2435, 0.5512], ["O", 0.0306, 0.1178, 0.6341], ["O", 0.0941, 0.7138, 0.7345], ["B", 0.3297, 0.8812, 0.6347], ["O", 0.262, 0.1534, 0.5292], ["B", 0.4816, 0.9524, 0.7049], ["B", 0.1813, 0.5967, 0.7768], ["O", 0.7661, 0.5035, 0.4584], ["B", 0.1193, 0.1106, 0.9605], ["O", 0.4649, 0.7335, 0.5744], ["B", 0.572, 0.0442, 0.7637], ["O", 0.6783, 0.1425, 0.832], ["B", 0.1012, 0.4871, 0.9056], ["N", 0.5826, 0.8849, 0.5925], ["N", 0.8779, 0.3978, 0.9698], ["O", 0.3554, 0.3626, 0.6349], ["B", 0.2541, 0.2737, 0.8805], ["O", 0.3622, 0.3573, 0.4366], ["N", 0.6515, 0.1512, 0.8988], ["B", 0.6717, 0.5032, 0.4769], ["O", 0.584, 0.265, 0.6497], ["B", 0.9766, 0.1489, 0.6047], ["O", 0.1025, 0.0546, 0.5379], ["N", 0.1428, 0.8354, 0.523], ["B", 0.664, 0.8935, 0.6779], ["B", 0.5001, 0.0871, 0.5171], ["B", 0.245, 0.3025, 0.7591], ["B", 0.7866, 0.3755, 0.9455], ["B", 0.2581, 0.553, 0.4824], ["O", 0.9233, 0.2508, 0.604], ["O", 0.9631, 0.5654, 0.9458], ["B", 0.0061, 0.6332, 0.8743], ["B", 0.3523, 0.7653, 0.9478], ["B", 0.4359, 0.8598, 0.866], ["N", 0.4994, 0.6687, 0.6729], ["N", 0.5182, 0.0413, 0.7284], ["B", 0.2354, 0.0303, 0.4535], ["O", 0.8688, 0.0098, 0.6504], ["N", 0.7632, 0.1291, 0.4676], ["N", 0.28, 0.4684, 0.6856], ["B", 0.166, 0.7624, 0.9709], ["O", 0.6467, 0.5471, 0.685], ["O", 0.4122, 0.346, 0.9726], ["O", 0.0844, 0.3571, 0.4992], ["O", 0.5309, 0.2681, 0.8311], ["O", 0.6871, 0.3557, 0.6953], ["O", 0.3527, 0.0206, 0.4603], ["B", 0.383, 0.9486, 0.4893], ["N", 0.7495, 0.1553, 0.6266], ["B", 0.8367, 0.8395, 0.7166], ["O", 0.1248, 0.6901, 0.6179], ["B", 0.8125, 0.989, 0.9074], ["O", 0.0074, 0.04, 0.6942], ["B", 0.4681, 0.1497, 0.7186], ["O", 0.6292, 0.8096, 0.5315], ["O", 0.8566, 0.3343, 0.4467], ["O", 0.058, 0.6922, 0.8481], ["O", 0.3116, 0.6815, 0.9239], ["O", 0.6361, 0.4409, 0.5727], ["B", 0.0726, 0.0493, 0.8305], ["O", 0.0693, 0.8216, 0.9601], ["N", 0.8156, 0.8692, 0.7538], ["N", 0.2233, 0.5734, 0.741], ["O", 0.6635, 0.7345, 0.4718], ["N", 0.1738, 0.2649, 0.9027], ["O", 0.1579, 0.5192, 0.4725], ["B", 0.6591, 0.8702, 0.5626], ["B", 0.4347, 0.2755, 0.8446], ["O", 0.3207, 0.5077, 0.9554], ["B", 0.1862, 0.8373, 0.5602], ["O", 0.6082, 0.0863, 0.5063], ["B", 0.5851, 0.1754, 0.8156], ["B", 0.2108, 0.8691, 0.4936], ["B", 0.7439, 0.4205, 0.5826], ["N", 0.6496, 0.9732, 0.776], ["N", 0.4279, 0.8203, 0.6339], ["O", 0.6548, 0.4514, 0.5088], ["O", 0.2243, 0.107, 0.9676], ["N", 0.955, 0.9205, 0.538], ["B", 0.542, 0.781, 0.9201], ["O", 0.2013, 0.6873, 0.8], ["B", 0.5356, 0.5618, 0.6766], ["B", 0.9245, 0.4847, 0.6997], ["B", 0.649, 0.118, 0.4735], ["B", 0.9064, 0.8834, 0.7788], ["B", 0.0891, 0.2291, 0.7965]]}, "structure_after_r2scan": {"lattice_angstrom": [[12.219, 0.0, 0.0], [0.0, 12.219, 0.0], [0.0, 0.0, 36.501]], "sites_fractional": [["In", 0.0344, 0.0372, 0.4207], ["In", 0.2465, 0.2595, 0.4172], ["In", 0.0244, 0.5528, 0.4179], ["In", 0.195, 0.6972, 0.4106], ["In", 0.4785, 0.0419, 0.413], ["In", 0.7492, 0.2345, 0.4172], ["In", 0.464, 0.4612, 0.4141], ["In", 0.7446, 0.7608, 0.4116], ["As", 0.1121, 0.3832, 0.3786], ["As", 0.3599, 0.1431, 0.3676], ["As", 0.121, 0.8782, 0.3788], ["As", 0.3733, 0.6223, 0.3774], ["As", 0.6255, 0.3699, 0.3784], ["As", 0.8804, 0.1181, 0.3759], ["As", 0.6022, 0.8859, 0.3797], ["As", 0.8649, 0.626, 0.3748], ["In", 0.0, 0.2521, 0.3354], ["In", 0.2441, 0.9929, 0.334], ["In", 0.9981, 0.7535, 0.3351], ["In", 0.2457, 0.4934, 0.3353], ["In", 0.5062, 0.2546, 0.3327], ["In", 0.7486, 0.9975, 0.3355], ["In", 0.4956, 0.7475, 0.3348], ["In", 0.7456, 0.4952, 0.3346], ["As", 0.125, 0.125, 0.2929], ["As", 0.375, 0.375, 0.2929], ["As", 0.125, 0.625, 0.2929], ["As", 0.375, 0.875, 0.2929], ["As", 0.625, 0.125, 0.2929], ["As", 0.875, 0.375, 0.2929], ["As", 0.625, 0.625, 0.2929], ["As", 0.875, 0.875, 0.2929], ["In", 0.0, 0.0, 0.2511], ["In", 0.25, 0.25, 0.2511], ["In", 0.0, 0.5, 0.2511], ["In", 0.25, 0.75, 0.2511], ["In", 0.5, 0.0, 0.2511], ["In", 0.75, 0.25, 0.2511], ["In", 0.5, 0.5, 0.2511], ["In", 0.75, 0.75, 0.2511], ["As", 0.125, 0.375, 0.2092], ["As", 0.375, 0.125, 0.2092], ["As", 0.125, 0.875, 0.2092], ["As", 0.375, 0.625, 0.2092], ["As", 0.625, 0.375, 0.2092], ["As", 0.875, 0.125, 0.2092], ["As", 0.625, 0.875, 0.2092], ["As", 0.875, 0.625, 0.2092], ["In", 0.0, 0.25, 0.1674], ["In", 0.25, 0.0, 0.1674], ["In", 0.0, 0.75, 0.1674], ["In", 0.25, 0.5, 0.1674], ["In", 0.5, 0.25, 0.1674], ["In", 0.75, 0.0, 0.1674], ["In", 0.5, 0.75, 0.1674], ["In", 0.75, 0.5, 0.1674], ["As", 0.125, 0.125, 0.1255], ["As", 0.375, 0.375, 0.1255], ["As", 0.125, 0.625, 0.1255], ["As", 0.375, 0.875, 0.1255], ["As", 0.625, 0.125, 0.1255], ["As", 0.875, 0.375, 0.1255], ["As", 0.625, 0.625, 0.1255], ["As", 0.875, 0.875, 0.1255], ["In", 0.9961, 0.0086, 0.0845], ["In", 0.256, 0.2415, 0.0812], ["In", 0.0056, 0.4947, 0.0848], ["In", 0.2488, 0.7516, 0.085], ["In", 0.5052, 0.9963, 0.084], ["In", 0.7487, 0.2505, 0.0834], ["In", 0.5052, 0.4935, 0.0839], ["In", 0.7499, 0.7484, 0.084], ["As", 0.1216, 0.3691, 0.0393], ["As", 0.3828, 0.1083, 0.0388], ["As", 0.1262, 0.8834, 0.0469], ["As", 0.3825, 0.6278, 0.045], ["As", 0.6283, 0.372, 0.0393], ["As", 0.8609, 0.1171, 0.0396], ["As", 0.6352, 0.8806, 0.0415], ["As", 0.8872, 0.6278, 0.0446], ["In", 0.9625, 0.2656, 0.0024], ["In", 0.2698, 0.9623, 0.9985], ["In", 0.9547, 0.8062, 0.0107], ["In", 0.2335, 0.5252, 0.008], ["In", 0.5162, 0.2259, 0.9982], ["In", 0.7883, 0.9542, 0.9934], ["In", 0.5139, 0.7464, 0.0039], ["In", 0.7558, 0.5152, 0.004], ["O", 0.2756, 0.3627, 0.7432], ["O", 0.17, 0.943, 0.4703], ["N", 0.9797, 0.9681, 0.8529], ["O", 0.3135, 0.9856, 0.6269], ["B", 0.3027, 0.0452, 0.7091], ["N", 0.6708, 0.9733, 0.6518], ["O", 0.1462, 0.6484, 0.9829], ["O", 0.0572, 0.2014, 0.9554], ["B", 0.3557, 0.1971, 0.5462], ["N", 0.7863, 0.0006, 0.8722], ["O", 0.5898, 0.1394, 0.4403], ["O", 0.1262, 0.8959, 0.5891], ["O", 0.6911, 0.4344, 0.9485], ["B", 0.1199, 0.8993, 0.6264], ["O", 0.0526, 0.005, 0.9615], ["N", 0.8344, 0.4603, 0.5761], ["B", 0.9662, 0.4449, 0.9509], ["B", 0.8572, 0.0969, 0.4733], ["O", 0.3685, 0.9547, 0.6993], ["O", 0.3289, 0.6279, 0.5465], ["O", 0.3277, 0.487, 0.5055], ["N", 0.0746, 0.5137, 0.7969], ["N", 0.5152, 0.8307, 0.8874], ["B", 0.0668, 0.3403, 0.5414], ["B", 0.6931, 0.6843, 0.9528], ["B", 0.9779, 0.0313, 0.6652], ["O", 0.5008, 0.0482, 0.6251], ["O", 0.9593, 0.0674, 0.5873], ["B", 0.0903, 0.6144, 0.8178], ["N", 0.5217, 0.2469, 0.7168], ["O", 0.2139, 0.835, 0.6464], ["N", 0.3442, 0.2637, 0.8626], ["B", 0.5892, 0.2939, 0.6913], ["O", 0.4672, 0.7142, 0.4763], ["B", 0.5826, 0.9725, 0.6252], ["B", 0.3581, 0.7183, 0.566], ["O", 0.2838, 0.7997, 0.5723], ["B", 0.8629, 0.9671, 0.8426], ["B", 0.7677, 0.0436, 0.6481], ["B", 0.386, 0.5398, 0.5324], ["O", 0.986, 0.5689, 0.5989], ["O", 0.096, 0.9104, 0.9059], ["O", 0.3535, 0.172, 0.6319], ["B", 0.098, 0.2829, 0.9303], ["B", 0.6716, 0.0866, 0.937], ["N", 0.1883, 0.6474, 0.6796], ["B", 0.945, 0.4784, 0.5794], ["B", 0.2749, 0.572, 0.9271], ["B", 0.0223, 0.8592, 0.519], ["O", 0.9517, 0.0565, 0.4715], ["O", 0.8569, 0.8405, 0.4412], ["B", 0.1609, 0.6427, 0.7186], ["N", 0.0099, 0.3076, 0.7963], ["N", 0.3711, 0.9396, 0.8488], ["O", 0.4441, 0.9704, 0.5168], ["O", 0.0212, 0.5008, 0.88], ["N", 0.3596, 0.2708, 0.5743], ["O", 0.0196, 0.1138, 0.8105], ["B", 0.3568, 0.7281, 0.4813], ["B", 0.2711, 0.9738, 0.8409], ["O", 0.8007, 0.5045, 0.7144], ["O", 0.9097, 0.9081, 0.913], ["B", 0.0795, 0.5869, 0.6166], ["B", 0.1983, 0.535, 0.6644], ["B", 0.0695, 0.9094, 0.9422], ["B", 0.0042, 0.0177, 0.5586], ["B", 0.6953, 0.47, 0.7048], ["O", 0.4539, 0.1659, 0.5276], ["B", 0.1709, 0.7235, 0.6512], ["B", 0.836, 0.8946, 0.5403], ["B", 0.8175, 0.2368, 0.6143], ["B", 0.483, 0.7774, 0.6709], ["B", 0.0323, 0.8051, 0.734], ["B", 0.4129, 0.4329, 0.9552], ["O", 0.4896, 0.5162, 0.5408], ["O", 0.5783, 0.5577, 0.4627], ["O", 0.0015, 0.8405, 0.7723], ["O", 0.0455, 0.9401, 0.6466], ["B", 0.6716, 0.2397, 0.6343], ["O", 0.9062, 0.6534, 0.894], ["N", 0.0608, 0.3951, 0.9349], ["B", 0.6939, 0.7922, 0.5076], ["O", 0.1947, 0.047, 0.7056], ["O", 0.5523, 0.1288, 0.7852], ["O", 0.6447, 0.6434, 0.9839], ["B", 0.4865, 0.8124, 0.6034], ["O", 0.5028, 0.4748, 0.9368], ["O", 0.5882, 0.3242, 0.9079], ["O", 0.1158, 0.8789, 0.7213], ["B", 0.3601, 0.2711, 0.6125], ["B", 0.3908, 0.07, 0.6272], ["O", 0.6251, 0.1362, 0.9672], ["O", 0.7587, 0.9149, 0.5673], ["O", 0.466, 0.4662, 0.6759], ["B", 0.5925, 0.4128, 0.9302], ["B", 0.7461, 0.9125, 0.7806], ["B", 0.2516, 0.458, 0.7227], ["O", 0.1932, 0.5326, 0.9054], ["B", 0.5646, 0.6654, 0.4733], ["O", 0.2808, 0.648, 0.471], ["B", 0.9972, 0.9277, 0.8882], ["O", 0.3522, 0.1416, 0.7192], ["B", 0.7065, 0.0838, 0.8681], ["O", 0.7749, 0.2812, 0.9209], ["N", 0.9622, 0.4857, 0.4666], ["N", 0.7991, 0.84, 0.5067], ["N", 0.8348, 0.9254, 0.808], ["N", 0.1851, 0.1099, 0.436], ["O", 0.9358, 0.7955, 0.7092], ["O", 0.8008, 0.6463, 0.9502], ["B", 0.5909, 0.4702, 0.5432], ["B", 0.1546, 0.1525, 0.5431], ["N", 0.7486, 0.9989, 0.9403], ["B", 0.0353, 0.4091, 0.7969], ["N", 0.3196, 0.8332, 0.491], ["B", 0.1024, 0.9828, 0.7104], ["N", 0.1738, 0.0093, 0.8341], ["B", 0.8618, 0.4302, 0.4571], ["N", 0.1721, 0.2089, 0.7774], ["B", 0.6713, 0.2477, 0.9078], ["B", 0.8789, 0.8298, 0.4771], ["O", 0.7488, 0.8289, 0.691], ["N", 0.4631, 0.782, 0.951], ["O", 0.735, 0.3201, 0.6113], ["B", 0.0582, 0.446, 0.4835], ["N", 0.2663, 0.8099, 0.9693], ["O", 0.9858, 0.8122, 0.4872], ["O", 0.9997, 0.4766, 0.699], ["O", 0.149, 0.5103, 0.6318], ["B", 0.8891, 0.6218, 0.929], ["N", 0.5453, 0.8641, 0.6908], ["O", 0.651, 0.752, 0.9279], ["O", 0.0287, 0.4214, 0.5623], ["B", 0.3662, 0.4239, 0.6641], ["O", 0.1068, 0.2457, 0.5559], ["O", 0.0099, 0.133, 0.6465], ["O", 0.0843, 0.6978, 0.7368], ["B", 0.3227, 0.8806, 0.6389], ["O", 0.2621, 0.1446, 0.5324], ["B", 0.4809, 0.952, 0.7067], ["B", 0.1629, 0.5692, 0.7759], ["O", 0.7602, 0.4884, 0.4584], ["B", 0.116, 0.0998, 0.96], ["O", 0.4608, 0.731, 0.5788], ["B", 0.5785, 0.0404, 0.762], ["O", 0.684, 0.1197, 0.8331], ["B", 0.0972, 0.4757, 0.9064], ["N", 0.5779, 0.8836, 0.5968], ["N", 0.8734, 0.3902, 0.9695], ["O", 0.3645, 0.3652, 0.6331], ["B", 0.2537, 0.2559, 0.8824], ["O", 0.3617, 0.3598, 0.4386], ["N", 0.656, 0.1348, 0.9], ["B", 0.67, 0.4983, 0.4787], ["O", 0.5848, 0.2634, 0.6537], ["B", 0.9734, 0.148, 0.6129], ["O", 0.0946, 0.0585, 0.5405], ["N", 0.1385, 0.8382, 0.5261], ["B", 0.6629, 0.8868, 0.6793], ["B", 0.4962, 0.073, 0.5156], ["B", 0.2256, 0.2807, 0.7583], ["B", 0.7825, 0.364, 0.9451], ["B", 0.2533, 0.5426, 0.485], ["O", 0.9199, 0.2468, 0.604], ["O", 0.9647, 0.5566, 0.9464], ["B", 0.9858, 0.6054, 0.8722], ["B", 0.3498, 0.7583, 0.9477], ["B", 0.4431, 0.884, 0.8682], ["N", 0.4833, 0.6684, 0.6784], ["N", 0.5219, 0.0433, 0.7276], ["B", 0.2352, 0.0262, 0.4552], ["O", 0.8633, 0.0063, 0.6595], ["N", 0.7598, 0.1412, 0.4703], ["N", 0.2671, 0.4572, 0.6838], ["B", 0.1638, 0.7512, 0.9716], ["O", 0.621, 0.5517, 0.702], ["O", 0.4113, 0.3427, 0.9751], ["O", 0.071, 0.3533, 0.5038], ["O", 0.5362, 0.2454, 0.8353], ["O", 0.6772, 0.3633, 0.6992], ["O", 0.3523, 0.0105, 0.461], ["B", 0.3786, 0.9367, 0.4902], ["N", 0.7505, 0.1538, 0.6315], ["B", 0.8317, 0.8237, 0.7169], ["O", 0.1126, 0.6959, 0.6209], ["B", 0.8131, 0.9675, 0.909], ["O", 0.004, 0.0301, 0.7028], ["B", 0.4649, 0.1506, 0.7208], ["O", 0.6276, 0.8019, 0.5373], ["O", 0.8645, 0.3337, 0.4403], ["O", 0.0263, 0.6624, 0.8437], ["O", 0.3122, 0.6738, 0.924], ["O", 0.6307, 0.4401, 0.5758], ["B", 0.0619, 0.029, 0.8307], ["O", 0.066, 0.8093, 0.9615], ["N", 0.8075, 0.8462, 0.7546], ["N", 0.2082, 0.5521, 0.7404], ["O", 0.66, 0.7261, 0.4777], ["N", 0.1685, 0.2533, 0.903], ["O", 0.1538, 0.5076, 0.4748], ["B", 0.6562, 0.867, 0.5674], ["B", 0.4392, 0.252, 0.8486], ["O", 0.317, 0.4984, 0.9542], ["B", 0.1836, 0.8402, 0.5631], ["O", 0.6002, 0.0666, 0.5015], ["B", 0.5938, 0.1603, 0.8172], ["B", 0.2047, 0.8655, 0.4955], ["B", 0.7389, 0.4171, 0.5854], ["N", 0.6453, 0.9568, 0.7741], ["N", 0.4214, 0.818, 0.6377], ["O", 0.657, 0.457, 0.5124], ["O", 0.2209, 0.0985, 0.968], ["N", 0.9507, 0.9226, 0.5419], ["B", 0.5417, 0.7882, 0.9215], ["O", 0.1835, 0.6537, 0.8014], ["B", 0.5196, 0.5609, 0.6855], ["B", 0.9027, 0.488, 0.7061], ["B", 0.6474, 0.1138, 0.472], ["B", 0.8995, 0.8685, 0.7791], ["B", 0.067, 0.2047, 0.7947]]}, "definitions": "The barrier for holes is the channel's valence edge less the insulator's, and that for electrons is the insulator's conduction edge less the channel's. By our own rule, the glass's valence edge passes over one filled level for every 20 anions, which in oxides usually puts it 0.2 to 0.7 eV under the highest, and with nitrogen can put it further. Its conduction edge passes over up to as many empty levels that are spread over fewer than ten atoms.", "notes_on_the_results": {"why_null": "Most of this design's stacks have no gap, so charge can cross their interfaces and pin the line-up. The mean barriers are left null, as are those of each stack with no gap."}, "run_times": ["r²SCAN and HSE06 on the channel's crystal in our DFT code (8 atoms): 52 s on 16 vCPUs (AMD EPYC).", "melt, quench and vibrations of the glass with PET-MAD, 6 runs (136 atoms): 3,403 to 3,578 s each on 4 vCPUs (AMD EPYC).", "r²SCAN relaxation of the glass in our DFT code, 6 runs (136 atoms): 225 to 454 s each on 16 vCPUs (AMD EPYC).", "levels of the glass in our DFT code, once with HSE06 and twice with dielectric-dependent PBE0, 6 runs (136 atoms): 219 to 426 s each on 16 vCPUs (AMD EPYC, Intel Xeon).", "melt and quench of the insulator on the channel with PET-MAD, 10 runs (308 atoms): 629 to 2,347 s each on 16 vCPUs (AMD EPYC, Intel Xeon).", "r²SCAN relaxation of the stack in our DFT code, 10 runs (308 atoms): 593 to 1,280 s each on 16 vCPUs (Intel Xeon)."]}